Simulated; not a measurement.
{"formula": "LaGaO3", "space_group": "R-3c", "property": "band gap", "method": {"name": "HSE06, without phonons or spin–orbit coupling, but for the values that name the coupling", "program": "dft"}, "notes": ["HSE06's band edges were sought on its k-mesh, at points where the ground state's bands lie at or near their edges, and where its own levels pointed to a narrower gap. So a place that symmetry doesn't fix is usually taken from those bands, and is only rough.", "Coordinates of k are in the reciprocal axes of the conventional cell."], "values": {"band_gap_eV": 5.47, "gap_type": "indirect", "valence_top_at": "near k = (0.33, 0.33, 0)", "conduction_bottom_at": "Γ", "least_direct_gap_eV": 5.61, "least_direct_gap_at": "Γ", "band_gap_with_spin_orbit_eV": 5.47}, "measured": ["Measured on LaGaO3 (orthorhombic perovskite, Pnma): band gap 4.4 eV.", "Measured on LaGaO3 (Pnma): band gap 4.4 eV."], "structure": {"cell": {"a": 5.531, "c": 13.351}, "sites": [["La", "6a", 0, 0, 0.25], ["Ga", "6b", 0, 0, 0], ["O", "18e", 0.4389, 0, 0.25]], "relaxed_in": "r²SCAN", "starting_structure": "a calculated one from the Materials Project"}, "ground_state": {"method": "r²SCAN", "program": "dft", "energy_above_hull_meV_per_atom": 0, "band_gap_eV": 4.44, "magnetic_order": "none"}, "notes_on_the_results": {"notes": ["Spin–orbit coupling doesn't change the gap in r²SCAN on this structure, and so is taken not to change HSE06's."], "on_the_method": {"known_error": "In our tests on crystals other than halides to which it gave 4 to 6 eV, HSE06 missed 14 measured band gaps by 0.4 eV on average, nearly always too narrow, and 28 edges of absorption by as much, either way."}}, "run_times": {"this_property": ["HSE06 single point with band energies (10 atoms, 50 k-points, bands at 1 k-point): 12 s on 16 vCPUs (AMD EPYC).", "r²SCAN+SOC single point with band energies (10 atoms, 80 k-points, with a search for the band edges): 39 s on 16 vCPUs (AMD EPYC).", "Together these used 14 vCPU-minutes.", "Of these, the runs added for a study of the band edges with spin–orbit coupling used 10 vCPU-minutes."]}}